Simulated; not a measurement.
{"formula": "Cu2In2SeS3", "space_group": "C2", "property": "point defect", "of": {"defect": "Se vacancy"}, "method": {"name": "HSE06 supercell at one k-point, with the atoms held where r²SCAN left them after a search in PBEsol, and corrected for its size", "program": "VASP 6.6.1, with our DFT code for the band gap and the permittivities, and pydefect 0.10.1 for the correction", "known_error": "Seven anion vacancies' levels were 0.5 eV from measured ones on average."}, "notes": ["VASP then ran HSE06 on one of the defect's structures and on the perfect cell, with the atoms held. Those are the states that were stable in r²SCAN or might become so, and the hybrid hasn't tested any other charge. The valence-band top is the perfect cell's highest level, moved by r²SCAN's step from its k-point to the true top, and the gap of 1.1 eV is HSE06's by our DFT code.", "The remaining notes are on the crystal's structure and ground state.", "r²SCAN puts Cu's and Ag's filled d levels too high, so such a compound's gap is typically 0.6 to 1.1 eV too narrow, and can close."], "caution": "Some of these results are doubtful; see the notes after them.", "structure": {"cell": {"a": 12.565, "b": 5.593, "c": 5.586, "beta": 116.28}, "sites": [["Cu", "4c", 0.1324, 0, 0.3984], ["In", "4c", 0.1263, 0.4805, 0.8717], ["Se", "2a", 0, 0.7727, 0], ["S", "2b", 0, 0.2086, 0.5], ["S", "4c", 0.25, 0.7368, 0.7243]], "relaxed_in": "r²SCAN", "starting_structure": "a calculated one from the Open Quantum Materials Database"}, "values": {"host_band_gap_eV": 1.09, "stable_charges": [0], "further_charges_may_be_stable": true, "transition_levels": []}, "ground_state": {"method": "r²SCAN", "program": "our DFT code", "energy_above_hull_meV_per_atom": 3, "magnetic_order": "none"}, "notes_on_the_results": {"notes": ["Charges from +2 to 0 were calculated, in a supercell of 48 atoms whose images lie 10.5 Å apart. There, at one mean-value k-point, away from Γ, VASP relaxed six defect structures with PBEsol, and then, with r²SCAN, the best at each charge that the defect held. A relaxation stops, often at its first step in the second functional, once it is predicted to gain under 4 meV more in the first or 8 meV in the second, and that gain is counted. One that runs out of steps may have up to 50 meV left. The size correction (after Kumagai and Oba) uses a static permittivity of 11.1 to 11.9 by axis, from our DFT code's perturbation theory with r²SCAN. That functional gives this crystal a direct gap of only 0.29 eV, so the permittivity is a rough one, from a coarse k-mesh that avoids the points of high symmetry.", "The defect is neutral at every Fermi level, with no level found in the gap. No positive state was found to be stable in the gap. No negative state was found to be stable in the gap.", "Counting from the valence-band top, the study from r²SCAN's energies, in the same gap, has no level in the gap.", "At a charge of 0, its 2 nearest Cu (at first 2.46 Å away) move about 0.45 Å outwards, and its 2 nearest In (at first 2.59 Å away) move about 0.5 Å inwards.", "No run was made at a negative charge, since the search stops where PBEsol shows no level of the defect's own for more electrons, so such a state isn't ruled out."]}, "run_times": {"this_property": ["Our DFT code, r²SCAN single point (8 atoms, 48 k-points): 8 s on 4 vCPUs (AMD EPYC).", "Our DFT code, HSE06 single point (8 atoms, 100 k-points): 77 s on 16 vCPUs (AMD EPYC).", "Our DFT code, r²SCAN single point with band energies (8 atoms, 135 k-points, bands at 4 k-points): 17 s on 4 vCPUs (AMD EPYC).", "Our DFT code, r²SCAN DFPT permittivity and Born charges with their ground state (8 atoms, 48 k-points): 1.9 min on 16 vCPUs (AMD EPYC).", "Our DFT code, r²SCAN DFPT Γ-point phonons with their ground state (8 atoms, 48 k-points): 12 min on 16 vCPUs (AMD EPYC).", "pydefect, finite-size charge corrections, 3 runs: 2 s each on 4 vCPUs (Intel Xeon), summing to 6 s.", "Its runs, timed or not, include those on the perfect crystal, and the semilocal search for the defect's structures."]}}